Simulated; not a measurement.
{"formula": "Cs3CrCl7", "space_group": "P2_1/c", "property": "electric field gradients and quadrupole couplings", "method": {"name": "r²SCAN+U+rVV10 (U = 1 eV on Cr)", "program": "dft", "known_error": "In our tests on 74 crystals, none a known magnet or with a U, 83 quadrupole couplings lay typically 10% from the measured ones, but small ones can be far off, and in four salts with nearly degenerate d orbitals Fe's Mössbauer splittings were mostly 1.6 to 3 times too large."}, "notes": ["The gradients are for atoms at rest. Vzz is the tensor's principal value of largest size. A coupling is the size of eQVzz/h, for the isotope's tabulated quadrupole moment Q (Stone, IAEA, INDC(NDS)-0833, 2021). A site's number counts its element's sites in the structure's order.", "The gradients are those of the magnetic state, whose order, uneven filling of the orbitals or slight distortion can give a site a gradient or an asymmetry that the structure's symmetry forbids. Where it makes a site's atoms differ, the largest is given. An NQR line leaves out the hyperfine field of that order, which would split it.", "The remaining notes are on the crystal's structure and ground state.", "r²SCAN+U+rVV10 can choose the wrong magnetic order, or give one to a crystal that really has none.", "With a U, an order of the d orbitals can distort a crystal far more than it really does."], "caution": "Some of these results are doubtful; see the notes after them.", "values": {"sites": {"Cs1": {"Vzz_1e21_V_per_m2": 4.08, "asymmetry": 0.17, "isotope": "133Cs", "quadrupole_coupling_size_MHz": 0.339, "highest_NQR_line_MHz": 0.072}, "Cs2": {"Vzz_1e21_V_per_m2": -3.03, "asymmetry": 0.92, "isotope": "133Cs", "quadrupole_coupling_size_MHz": 0.252, "highest_NQR_line_MHz": 0.049}, "Cr": {"Vzz_1e21_V_per_m2": -5.75, "asymmetry": 0.77, "isotope": "53Cr", "quadrupole_coupling_size_MHz": 20.8, "highest_NQR_line_MHz": 11.4}, "Cl1": {"Vzz_1e21_V_per_m2": 5.16, "asymmetry": 0.2, "Vzz_axis": "at 89° to its shortest bond (to Cs)", "isotope": "35Cl", "quadrupole_coupling_size_MHz": 10.2, "highest_NQR_line_MHz": 5.13}, "Cl2": {"Vzz_1e21_V_per_m2": 12.1, "asymmetry": 0.51, "Vzz_axis": "towards a neighbouring Cr", "isotope": "35Cl", "quadrupole_coupling_size_MHz": 23.8, "highest_NQR_line_MHz": 12.4}, "Cl3": {"Vzz_1e21_V_per_m2": 12.9, "asymmetry": 0.27, "Vzz_axis": "towards a neighbouring Cr", "isotope": "35Cl", "quadrupole_coupling_size_MHz": 25.4, "highest_NQR_line_MHz": 12.9}, "Cl4": {"Vzz_1e21_V_per_m2": 13.2, "asymmetry": 0.22, "Vzz_axis": "towards a neighbouring Cr", "isotope": "35Cl", "quadrupole_coupling_size_MHz": 26.1, "highest_NQR_line_MHz": 13.1}}}, "structure": {"cell": {"a": 7.116, "b": 10.45, "c": 9.062, "beta": 90.16}, "sites": [["Cs", "2a", 0, 0, 0], ["Cs", "4e", 0.4991, 0.1855, 0.6664], ["Cr", "2c", 0, 0, 0.5], ["Cl", "2b", 0.5, 0, 0], ["Cl", "4e", 0.0002, 0.6759, 0.8487], ["Cl", "4e", 0.2295, 0.593, 0.1461], ["Cl", "4e", 0.2314, 0.0926, 0.3552]], "relaxed_in": "r²SCAN+U+rVV10 (U = 1 eV on Cr)", "starting_structure": "a calculated one from the Alexandria database"}, "ground_state": {"method": "r²SCAN+U+rVV10", "program": "dft", "energy_above_hull_meV_per_atom": 71, "magnetic_order": "ferromagnetic"}, "notes_on_the_results": {"notes": ["By Löwdin's projections, Cl2's p orbital along the axis of Vzz holds 1.66 electrons, and the two across it 1.84 each on average; Cl3's p orbital along the axis of Vzz holds 1.66 electrons, and the two across it 1.85 each on average; Cl4's p orbital along the axis of Vzz holds 1.66 electrons, and the two across it 1.86 each on average. These counts move charge from anions to cations, so they compare only between sites with like neighbours, and to about 0.03 electron. In our tests an imbalance of under 0.2 electron followed the gradient poorly.", "At Cs1, Cs2 and Cr, a coarser mesh of k-points may change the gradient by up to a quarter, or by 0.04 × 10²¹ V/m² where it is small.", "Where the asymmetry is near 1, Vzz's sign and axis say little.", "The remaining notes are on the crystal's structure and ground state.", "The crystal's structure is within 0.1 Å of space group Pbam.", "The crystal's relaxation began in space group P4/mbm with 22 atoms in the primitive cell, and didn't keep that symmetry.", "The electrons with a U may settle in several states, and this is the lowest that a search found in this cell.", "The ground state's Fermi level lies about 0.2 eV below a gap of about 2.4 eV, with 2 holes between them for every 22 atoms.", "The crystal comes out as a metal with its U, which suits insulators: a U favours moments, and an order of charges or orbitals that would open a gap can be missed."]}, "run_times": {"this_property": ["r²SCAN+U+rVV10 single point with electric field gradients, 2 runs (22 atoms, spin-polarised): 3.5 min (144 k-points) and 9.7 min (288 k-points) on 16 vCPUs (Intel Xeon).", "r²SCAN+U+rVV10 single point (22 atoms, 192 k-points, spin-polarised): 7.1 min on 16 vCPUs (Intel Xeon).", "Together these used 5.4 vCPU-hours."]}}